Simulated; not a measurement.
{"material": "amorphous In₁₉Sb₁₉Ge₁₃Se₄₉", "family": "selector and phase-change alloys", "design": {"base": "Se", "second": "Sb", "second_percent": 19, "third": "In", "third_percent": 19, "fourth": "Ge", "fourth_percent": 13}, "nominal_atomic_percent": {"Ge": 13.0, "In": 19.0, "Sb": 19.0, "Se": 49.0}, "method": "One cell of this glass, which learned potentials quenched from the melt and DFT then relaxed. One cell's values scatter about the glass's. The melts were cooled under a load, which was chosen to bring six trial glasses near their measured densities. So fast a quench leaves more disorder than a real glass has, and the composition may really crystallise or unmix. VASP then calculated the cells in r²SCAN+rVV10 at one k-point, without spin. A cell counts as relaxed if no force is over 0.15 eV/Å. A learned potential proposes how the ions follow a strain or a field, and directions in which it slides are pinned. That can leave one cell's modulus a fifth too high. The moduli are Voigt's averages, an upper bound. Neighbours are counted within 0.4 Å of the sum of their covalent radii but not across four-membered rings, and their means are over the atoms. The mean bond length averages each kind of bond's median. The formation energy is from the elements' crystals and molecules, whose runs had their own cutoff and k-meshes, with no correction. The electrons' responses are plain r²SCAN's. The spectrum is of independent electrons on a finer mesh, with the empty bands raised by HSE06's shift. Tauc's line is fitted where α is 100,000 to 400,000 per cm. The index is at 1550 nm, from that spectrum alone. The index leaves out the defects' absorption, below the Tauc gap or under 0.25 eV in r²SCAN. A nearly gapless cell's index can be a fifth from the others'.", "check_against_measurements": {"summary": "Against measurements on chalcogenide films and glasses, this method's mean error, and its root-mean-square error in a change, were: density 3% low and 4% (32 cases, and 1 with no value); Young's modulus 14% low and 20% (32 cases); index 7% high and 11% (18 cases); dielectric constant κ 4% high and 24% (8 cases, and 2 with no value); Tauc gap 22% low and 29% (27 cases). Over amorphous materials of all sorts, they were 1% high and 2% for 50 bond lengths, and 1% high and 13% for 53 coordination numbers. Between like materials the Tauc gap did no better than predicting no change. There were too few cases to judge dielectric constant κ. No formation energy or thermal conductivity was compared.", "properties": {"density": {"bar": "met", "least_change_taken_as_resolved": "10%"}, "Young's modulus": {"bar": "missed, with an error in a change of 20%, against a bar of 13% and 44% for predicting no change", "least_change_taken_as_resolved": "22%"}, "refractive index": {"bar": "missed, with an error in a change of 11%, against a bar of 3.5% and 22% for predicting no change", "least_change_taken_as_resolved": "13%"}, "mean bond length": {"bar": "missed, with an error in a change of 2.7% among films, against a bar of 2% and 22% for predicting no change", "least_change_taken_as_resolved": "4%"}, "mean coordination number": {"bar": "missed, with an error in a change of 13% (15% among films), against a bar of 10% and 69% for predicting no change", "least_change_taken_as_resolved": "17%"}}, "failed": {"Tauc gap, between like materials": "an error in a change of 29%, against a bar of 9% and 24% for predicting no change"}}, "atoms_in_the_cell": {"Ge": 13, "In": 19, "Sb": 19, "Se": 49}, "density_g_per_cm3": 5.414, "youngs_modulus_gpa": 31.679, "mean_coordination": 3.12, "mean_bond_length_angstrom": 2.66, "formation_energy_ev_per_atom": -0.289, "refractive_index": 3.934, "tauc_gap_ev": 0.743, "bulk_modulus_gpa": 23.283, "shear_modulus_gpa": 12.44, "electronic_dielectric_constant": 12.628, "hse06_gap_between_levels_at_gamma_ev": 0.879, "failures": [], "structure_from_the_learned_potential": {"cubic_cell_side_angstrom": 14.064, "positions_angstrom": {"Ge": [[5.33, 11.243, 5.298], [0.941, 11.224, 3.854], [11.792, 11.178, 2.225], [8.746, 12.778, 0.904], [2.09, 9.552, 5.373], [7.915, 2.65, 3.162], [2.283, 13.747, 7.911], [1.116, 1.813, 8.532], [12.956, 6.041, 12.559], [5.199, 0.496, 0.676], [8.878, 0.28, 7.042], [12.247, 11.328, 12.575], [10.145, 9.778, 12.811]], "In": [[5.476, 8.88, 10.767], [8.751, 1.356, 11.965], [11.731, 9.138, 9.015], [5.011, 12.376, 11.166], [11.813, 2.844, 6.868], [7.334, 8.06, 4.21], [1.544, 8.117, 2.186], [13.488, 0.021, 5.11], [1.521, 1.531, 0.97], [6.753, 2.43, 8.734], [5.142, 5.489, 10.921], [8.503, 6.217, 10.201], [8.803, 11.566, 10.267], [4.806, 4.635, 4.046], [12.453, 12.768, 9.128], [9.282, 12.051, 5.271], [1.725, 0.487, 11.647], [12.195, 8.708, 1.241], [5.226, 7.644, 0.632]], "Sb": [[9.566, 6.224, 7.489], [12.054, 5.197, 8.29], [10.318, 5.608, 12.551], [0.948, 8.096, 7.283], [2.21, 9.623, 12.561], [8.92, 4.833, 4.825], [1.552, 4.526, 9.073], [13.157, 6.416, 5.881], [11.709, 1.277, 2.984], [13.715, 6.602, 10.074], [2.612, 4.538, 11.701], [5.303, 3.882, 0.022], [11.551, 1.907, 13.037], [11.098, 8.373, 6.339], [3.113, 6.14, 7.1], [13.662, 4.607, 0.861], [4.663, 11.071, 2.641], [10.801, 3.875, 0.956], [3.89, 0.811, 5.978]], "Se": [[12.632, 11.272, 4.504], [0.101, 2.759, 13.049], [7.227, 3.792, 10.889], [12.188, 13.282, 1.183], [11.347, 0.388, 7.234], [11.417, 3.88, 4.513], [4.638, 10.524, 13.037], [8.662, 2.76, 6.998], [3.214, 3.538, 1.433], [6.169, 5.539, 1.883], [9.41, 11.026, 2.585], [0.362, 2.343, 6.317], [13.424, 8.363, 13.016], [0.363, 12.461, 7.196], [11.032, 3.464, 11.012], [13.597, 1.008, 10.19], [3.509, 8.38, 3.853], [10.82, 12.992, 11.327], [5.971, 13.351, 6.227], [9.57, 8.87, 10.617], [1.958, 13.372, 13.908], [1.764, 13.426, 3.828], [5.714, 2.22, 4.036], [7.333, 10.05, 5.944], [0.204, 2.663, 2.854], [3.69, 2.213, 11.564], [9.832, 7.983, 0.311], [2.398, 4.937, 4.936], [6.561, 7.229, 12.524], [6.331, 10.965, 9.423], [9.111, 0.603, 3.632], [1.027, 10.582, 1.587], [6.254, 6.182, 5.618], [13.379, 7.024, 2.825], [10.314, 11.364, 8.01], [6.172, 6.965, 9.007], [6.217, 0.093, 12.486], [2.634, 12.581, 10.044], [2.716, 7.366, 14.029], [9.613, 7.034, 3.546], [8.005, 0.195, 9.449], [6.577, 9.378, 2.01], [4.406, 2.674, 7.763], [3.632, 10.61, 6.837], [6.473, 12.976, 2.128], [7.219, 2.197, 0.732], [8.127, 11.071, 13.039], [13.41, 10.611, 10.412], [2.896, 8.415, 10.407]]}}, "structure_relaxed_by_dft": {"cubic_cell_side_angstrom": 14.187, "positions_angstrom": {"Ge": [[5.354, 11.413, 5.354], [0.928, 11.352, 3.851], [11.864, 11.207, 2.228], [8.867, 12.893, 0.974], [1.992, 9.696, 5.437], [8.048, 2.608, 3.238], [2.539, 13.294, 7.754], [1.291, 1.681, 8.42], [13.275, 6.067, 12.655], [5.17, 0.385, 0.716], [8.936, 0.203, 7.114], [12.392, 11.385, 12.65], [10.269, 9.845, 12.856]], "In": [[5.478, 9.037, 10.893], [8.885, 1.321, 12.292], [11.649, 9.403, 8.99], [4.877, 12.5, 11.344], [11.8, 2.787, 6.844], [7.323, 8.177, 4.276], [1.605, 8.17, 2.259], [13.628, 0.049, 5.165], [1.552, 1.49, 0.983], [6.97, 2.5, 8.885], [5.232, 5.594, 10.985], [8.564, 6.404, 10.317], [8.773, 11.896, 10.572], [4.757, 4.76, 4.009], [12.512, 12.976, 9.304], [9.599, 12.072, 5.288], [1.693, 0.564, 11.682], [12.414, 8.81, 1.158], [5.248, 7.712, 0.614]], "Sb": [[9.649, 6.233, 7.599], [12.112, 5.108, 8.357], [10.601, 5.622, 12.54], [0.834, 8.209, 7.376], [2.197, 9.654, 12.705], [8.966, 4.955, 4.893], [1.605, 4.523, 9.053], [13.207, 6.447, 5.955], [11.848, 1.209, 3.008], [13.915, 6.518, 10.04], [2.694, 4.595, 11.695], [5.355, 3.896, 14.175], [11.776, 1.982, 13.363], [11.113, 8.41, 6.37], [3.058, 6.269, 7.166], [13.882, 4.684, 0.962], [4.686, 11.177, 2.683], [10.967, 4.196, 0.922], [4.17, 1.125, 5.905]], "Se": [[12.755, 11.319, 4.495], [0.149, 2.795, 13.194], [7.384, 3.963, 11.005], [12.202, 13.33, 1.202], [11.449, 0.269, 7.194], [11.447, 3.893, 4.488], [4.641, 10.565, 13.188], [8.75, 2.73, 7.005], [3.214, 3.6, 1.36], [6.194, 5.567, 1.857], [9.485, 11.008, 2.52], [0.262, 2.387, 6.327], [13.6, 8.445, 13.019], [0.249, 12.567, 7.266], [11.165, 3.337, 11.196], [13.769, 1.125, 10.147], [3.522, 8.498, 3.997], [11.021, 13.222, 11.585], [6.022, 13.528, 6.284], [9.592, 8.97, 10.673], [1.915, 13.479, 13.932], [1.777, 13.554, 3.872], [5.626, 2.267, 3.956], [7.328, 10.193, 5.979], [0.23, 2.609, 2.884], [3.742, 2.233, 11.623], [10.054, 7.998, 0.19], [2.384, 4.931, 5.045], [6.622, 7.345, 12.625], [6.309, 11.168, 9.601], [9.205, 0.54, 3.732], [1.058, 10.627, 1.599], [6.268, 6.214, 5.615], [13.513, 7.043, 2.791], [10.215, 11.592, 8.315], [6.219, 7.149, 9.099], [6.233, 0.034, 12.648], [2.515, 12.613, 10.206], [2.723, 7.387, 14.18], [9.62, 7.146, 3.589], [8.25, 0.306, 9.625], [6.563, 9.454, 2.048], [4.573, 2.651, 7.95], [3.612, 10.743, 6.925], [6.533, 13.051, 2.19], [7.166, 2.153, 0.813], [8.247, 11.157, 13.186], [13.449, 10.679, 10.43], [2.9, 8.411, 10.567]]}}, "run_times": ["melt and quench on a learned NEP in LAMMPS, and an anneal on PET-MAD-S 1.6, 6 runs (100 atoms): 884 to 1,449 s each on 4 vCPUs (AMD EPYC, Intel Xeon).", "r²SCAN+rVV10 relaxation in VASP, 6 runs (100 atoms): 611 to 1,559 s each on 16 vCPUs (AMD EPYC, Intel Xeon).", "r²SCAN response to a field in VASP, 3 runs (100 atoms): 3,006 to 5,455 s each on 16 vCPUs (AMD EPYC).", "r²SCAN+rVV10 force constants in VASP, 3 runs (100 atoms): 489 to 929 s each on 16 vCPUs (AMD EPYC, Intel Xeon).", "r²SCAN+rVV10 elastic constants in VASP, 6 runs (100 atoms): 692 to 1,238 s each on 16 vCPUs (AMD EPYC, Intel Xeon).", "HSE06 levels in VASP, 4 runs (100 atoms): 244 to 327 s each on 16 vCPUs (AMD EPYC, Intel Xeon).", "r²SCAN optical spectrum in VASP, 4 runs (100 atoms): 475 to 690 s each on 16 vCPUs (AMD EPYC, Intel Xeon).", "r²SCAN response to a field in VASP, with no result: 7,743 s on 16 vCPUs (AMD EPYC)."]}